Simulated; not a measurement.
{"material": "Ge/Si₀.₂₅Ge₀.₆₅₆₂₅Sn₀.₀₉₃₇₅ on Ge(001)", "family": "junctions of silicon, germanium and tin", "design": {"substrate": "Ge", "face": "001", "first": "Ge", "second": "Si0.25Ge0.65625Sn0.09375"}, "junction": "Ge/Si₀.₂₅Ge₀.₆₅₆₂₅Sn₀.₀₉₃₇₅ on Ge(001)", "substrate": "Ge", "face": "001", "method": "VASP. Each layer is strained to the substrate's lattice and relaxed in r²SCAN+rVV10. Its band edges are HSE06's, plus the shift that spin–orbit coupling gives the valence edge in r²SCAN. A superlattice of the two, relaxed in r²SCAN, lines them up. An alloy's conduction edge is the centre of its lowest unfolded valley. Its valence edge comes from the centre of its cell's three top levels, split again by the standard three-band formula, with its parents' calculated splitting under this strain and the cell's own strength of spin–orbit coupling.", "check_against_measurements": {"summary": "Against 19 measured junctions on (001), the barrier for holes missed by 0.10 eV on average, which passed narrowly. Most were measured by only one laboratory each, 17 have pure silicon as one side, and only three differ in tin, by up to 10%. The four barriers for electrons all join silicon to alloys with at most 35% germanium, so those in germanium-rich or tin alloys are unchecked, as are junctions of germanium with its tin alloys, the (110) face and the gaps.", "properties": {"barrier for holes": {"bar": "met", "least_change_taken_as_resolved": "0.2 eV"}, "barrier for electrons": {"bar": "missed, with only four measured junctions against the six needed, though those were 0.05 eV off on average", "least_change_taken_as_resolved": "0.2 eV"}}}, "limits": "The atoms are at rest and the interfaces abrupt. Each layer is taken as coherent and uniform, whether or not it could be grown so. This method's gaps are mostly too small, by up to about 0.3 eV in cubic III–V compounds, 0.5 in cubic II–VI ones and 0.9 in ZnO, so it can close a narrow gap that is really open. Against the centre of the top levels in cells of 256 atoms, in r²SCAN without spin–orbit coupling, an alloy's valence edge was mostly within 0.04 eV, but up to 0.12 too low in alloys of very unlike anions, whose highest, partly localised level lay up to 0.18 above it. The small cell also mixes the valleys, so the conduction edge can lie 0.3 eV above the cell's lowest level, and is then uncertain by about 0.1.", "definition": "A barrier is the step in energy that a carrier meets in passing from the first layer into the second, as the mean of the superlattice's two interfaces. For electrons it is the second layer's conduction edge less the first's, and for holes the first layer's valence edge less the second's.", "barriers_eV": {"HSE06": {"electrons": 0.048, "holes": 0.029}, "HSE06 with spin–orbit coupling": {"electrons": 0.048, "holes": 0.027}}, "alignment_as_calculated": "of type I, with both carriers in the first layer, though its smaller barrier is near enough to zero for the method's error to change the type", "first_layer": {"material": "Ge", "cell": "four atoms", "unstrained_a_by_Vegards_law_A": 5.65, "mean_strain_in_plane_percent": 0.0, "strain_along_growth_axis_percent": 0.0, "mean_tensile_stress_in_plane_GPa": -0.0, "mean_bond_lengths_A": {"Ge–Ge": 2.447}, "band_gap_eV": {"HSE06": 0.812, "HSE06 with spin–orbit coupling": 0.716}, "HSE06_valleys_above_conduction_edge_eV": {"L": [-0.0, -0.0, 0.0, 0.0], "Γ": [0.09], "Δ": [0.24, 0.24, 0.24], "X": [0.44, 0.44, 0.44]}, "r2SCAN_splitting_of_top_two_valence_bands_eV": 0.0, "structure_before_relaxing": {"cell_A": [[3.995, 0.0, 0.0], [0.0, 3.995, 0.0], [0.0, 0.0, 5.65]], "symbols": ["Ge", "Ge", "Ge", "Ge"], "positions_A": [[0.0, 0.0, 0.706], [1.998, 0.0, 2.119], [1.998, 1.998, 3.531], [0.0, 1.998, 4.944]]}, "structure_after_relaxing": {"cell_A": [[3.995, 0.0, 0.0], [0.0, 3.995, 0.0], [0.0, 0.0, 5.65]], "symbols": ["Ge", "Ge", "Ge", "Ge"], "positions_A": [[0.0, 0.0, 0.706], [1.998, 0.0, 2.119], [1.998, 1.998, 3.531], [0.0, 1.998, 4.944]]}}, "second_layer": {"material": "Si0.25Ge0.65625Sn0.09375", "cell": "one special quasirandom structure of 32 atoms", "unstrained_a_by_Vegards_law_A": 5.678, "mean_strain_in_plane_percent": -0.49, "strain_along_growth_axis_percent": 0.38, "mean_tensile_stress_in_plane_GPa": -0.6, "mean_bond_lengths_A": {"Ge–Ge": 2.453, "Ge–Sn": 2.57, "Si–Ge": 2.411, "Si–Si": 2.387, "Si–Sn": 2.535, "Sn–Sn": 2.696}, "band_gap_eV": {"HSE06": 0.889, "HSE06 with spin–orbit coupling": 0.791}, "HSE06_valleys_above_conduction_edge_eV": {"L": [0.04, 0.01, 0.0, 0.0], "Δ": [0.0, 0.0, 0.02], "X": [0.09, 0.07, 0.1], "Γ": [0.38]}, "splitting_of_top_two_valence_bands_from_its_parents_under_this_strain_eV": 0.045, "small_cells_own_highest_level_above_the_valence_edge_eV": 0.039, "structure_before_relaxing": {"cell_A": [[7.99, 0.0, 0.0], [0.0, 7.99, 0.0], [0.0, 0.0, 11.409]], "symbols": ["Ge", "Ge", "Ge", "Ge", "Si", "Si", "Ge", "Sn", "Si", "Ge", "Ge", "Ge", "Ge", "Si", "Ge", "Ge", "Sn", "Ge", "Ge", "Ge", "Ge", "Si", "Si", "Sn", "Ge", "Ge", "Si", "Ge", "Ge", "Ge", "Si", "Ge"], "positions_A": [[0.0, 0.0, 0.713], [1.998, 0.0, 2.139], [1.998, 1.998, 3.565], [0.0, 1.998, 4.991], [0.0, 0.0, 6.418], [1.998, 0.0, 7.844], [1.998, 1.998, 9.27], [0.0, 1.998, 10.696], [0.0, 3.995, 0.713], [1.998, 3.995, 2.139], [1.998, 5.993, 3.565], [0.0, 5.993, 4.991], [0.0, 3.995, 6.418], [1.998, 3.995, 7.844], [1.998, 5.993, 9.27], [0.0, 5.993, 10.696], [3.995, 0.0, 0.713], [5.993, 0.0, 2.139], [5.993, 1.998, 3.565], [3.995, 1.998, 4.991], [3.995, 0.0, 6.418], [5.993, 0.0, 7.844], [5.993, 1.998, 9.27], [3.995, 1.998, 10.696], [3.995, 3.995, 0.713], [5.993, 3.995, 2.139], [5.993, 5.993, 3.565], [3.995, 5.993, 4.991], [3.995, 3.995, 6.418], [5.993, 3.995, 7.844], [5.993, 5.993, 9.27], [3.995, 5.993, 10.696]]}, "structure_after_relaxing": {"cell_A": [[7.99, 0.0, 0.0], [0.0, 7.99, 0.0], [0.0, 0.0, 11.399]], "symbols": ["Ge", "Ge", "Ge", "Ge", "Si", "Si", "Ge", "Sn", "Si", "Ge", "Ge", "Ge", "Ge", "Si", "Ge", "Ge", "Sn", "Ge", "Ge", "Ge", "Ge", "Si", "Si", "Sn", "Ge", "Ge", "Si", "Ge", "Ge", "Ge", "Si", "Ge"], "positions_A": [[-0.011, -0.091, 0.785], [1.909, -0.026, 2.252], [1.972, 2.015, 3.595], [0.001, 1.983, 5.061], [-0.008, -0.028, 6.435], [1.968, -0.039, 7.763], [1.961, 2.003, 9.028], [-0.026, 2.017, 10.679], [-0.011, 4.091, 0.772], [1.968, 4.034, 2.151], [1.974, 5.983, 3.637], [-0.028, 6.006, 5.032], [0.02, 4.018, 6.416], [1.983, 4.025, 7.764], [1.973, 5.975, 9.198], [-0.026, 5.969, 10.68], [4.003, -0.081, 0.781], [6.078, -0.05, 2.291], [6.018, 2.02, 3.607], [3.994, 1.998, 5.008], [4.007, -0.026, 6.435], [6.027, -0.039, 7.81], [6.023, 1.974, 9.049], [4.015, 2.073, 10.557], [4.009, 4.086, 0.759], [6.025, 4.06, 2.189], [6.016, 5.982, 3.643], [4.022, 5.991, 4.983], [3.981, 4.017, 6.417], [6.015, 4.022, 7.811], [6.015, 5.998, 9.223], [4.02, 5.924, 10.566]]}}, "superlattice_before_relaxing": {"cell_A": [[7.99, 0.0, 0.0], [0.0, 7.99, 0.0], [0.0, 0.0, 34.048]], "symbols": ["Ge", "Ge", "Ge", "Ge", "Ge", "Ge", "Ge", "Ge", "Ge", "Ge", "Ge", "Ge", "Ge", "Ge", "Ge", "Ge", "Ge", "Ge", "Ge", "Ge", "Ge", "Ge", "Ge", "Ge", "Ge", "Ge", "Ge", "Ge", "Ge", "Ge", "Ge", "Ge", "Ge", "Ge", "Ge", "Ge", "Ge", "Ge", "Ge", "Ge", "Ge", "Ge", "Ge", "Ge", "Ge", "Ge", "Ge", "Ge", "Ge", "Ge", "Ge", "Ge", "Si", "Si", "Ge", "Sn", "Si", "Ge", "Ge", "Ge", "Ge", "Si", "Ge", "Ge", "Sn", "Ge", "Ge", "Ge", "Ge", "Si", "Si", "Sn", "Ge", "Ge", "Si", "Ge", "Ge", "Ge", "Si", "Ge", "Ge", "Ge", "Ge", "Ge", "Si", "Ge", "Ge", "Ge", "Sn", "Ge", "Ge", "Ge", "Ge", "Ge", "Si", "Ge"], "positions_A": [[7.99, 7.99, 0.706], [1.998, 7.99, 2.119], [1.998, 1.998, 3.531], [7.99, 1.998, 4.944], [7.99, 7.99, 6.356], [1.998, 7.99, 7.769], [1.998, 1.998, 9.181], [7.99, 1.998, 10.594], [7.99, 7.99, 12.006], [1.998, 7.99, 13.419], [1.998, 1.998, 14.831], [7.99, 1.998, 16.244], [7.99, 3.995, 0.706], [1.998, 3.995, 2.119], [1.998, 5.993, 3.531], [7.99, 5.993, 4.944], [7.99, 3.995, 6.356], [1.998, 3.995, 7.769], [1.998, 5.993, 9.181], [7.99, 5.993, 10.594], [7.99, 3.995, 12.006], [1.998, 3.995, 13.419], [1.998, 5.993, 14.831], [7.99, 5.993, 16.244], [3.995, 7.99, 0.706], [5.993, 7.99, 2.119], [5.993, 1.998, 3.531], [3.995, 1.998, 4.944], [3.995, 7.99, 6.356], [5.993, 7.99, 7.769], [5.993, 1.998, 9.181], [3.995, 1.998, 10.594], [3.995, 7.99, 12.006], [5.993, 7.99, 13.419], [5.993, 1.998, 14.831], [3.995, 1.998, 16.244], [3.995, 3.995, 0.706], [5.993, 3.995, 2.119], [5.993, 5.993, 3.531], [3.995, 5.993, 4.944], [3.995, 3.995, 6.356], [5.993, 3.995, 7.769], [5.993, 5.993, 9.181], [3.995, 5.993, 10.594], [3.995, 3.995, 12.006], [5.993, 3.995, 13.419], [5.993, 5.993, 14.831], [3.995, 5.993, 16.244], [7.979, 7.899, 17.735], [1.909, 7.964, 19.202], [1.972, 2.015, 20.545], [0.001, 1.983, 22.011], [7.982, 7.963, 23.385], [1.968, 7.951, 24.713], [1.961, 2.003, 25.978], [7.964, 2.017, 27.629], [7.979, 4.091, 17.722], [1.968, 4.034, 19.101], [1.974, 5.983, 20.587], [7.962, 6.006, 21.982], [0.02, 4.018, 23.366], [1.983, 4.025, 24.714], [1.973, 5.975, 26.148], [7.965, 5.969, 27.63], [4.003, 7.909, 17.731], [6.078, 7.941, 19.241], [6.018, 2.02, 20.557], [3.994, 1.998, 21.958], [4.007, 7.965, 23.385], [6.027, 7.951, 24.76], [6.023, 1.974, 25.999], [4.015, 2.073, 27.507], [4.009, 4.086, 17.709], [6.025, 4.06, 19.139], [6.016, 5.982, 20.593], [4.022, 5.991, 21.933], [3.981, 4.017, 23.367], [6.015, 4.022, 24.761], [6.015, 5.998, 26.173], [4.02, 5.924, 27.516], [7.979, 7.899, 29.134], [1.909, 7.964, 30.601], [1.972, 2.015, 31.944], [0.001, 1.983, 33.41], [7.979, 4.091, 29.121], [1.968, 4.034, 30.5], [1.974, 5.983, 31.986], [7.962, 6.006, 33.38], [4.003, 7.909, 29.13], [6.078, 7.941, 30.64], [6.018, 2.02, 31.956], [3.994, 1.998, 33.357], [4.009, 4.086, 29.108], [6.025, 4.06, 30.538], [6.016, 5.982, 31.992], [4.022, 5.991, 33.332]]}, "superlattice_after_relaxing": {"cell_A": [[7.99, 0.0, 0.0], [0.0, 7.99, 0.0], [0.0, 0.0, 34.048]], "symbols": ["Ge", "Ge", "Ge", "Ge", "Ge", "Ge", "Ge", "Ge", "Ge", "Ge", "Ge", "Ge", "Ge", "Ge", "Ge", "Ge", "Ge", "Ge", "Ge", "Ge", "Ge", "Ge", "Ge", "Ge", "Ge", "Ge", "Ge", "Ge", "Ge", "Ge", "Ge", "Ge", "Ge", "Ge", "Ge", "Ge", "Ge", "Ge", "Ge", "Ge", "Ge", "Ge", "Ge", "Ge", "Ge", "Ge", "Ge", "Ge", "Ge", "Ge", "Ge", "Ge", "Si", "Si", "Ge", "Sn", "Si", "Ge", "Ge", "Ge", "Ge", "Si", "Ge", "Ge", "Sn", "Ge", "Ge", "Ge", "Ge", "Si", "Si", "Sn", "Ge", "Ge", "Si", "Ge", "Ge", "Ge", "Si", "Ge", "Ge", "Ge", "Ge", "Ge", "Si", "Ge", "Ge", "Ge", "Sn", "Ge", "Ge", "Ge", "Ge", "Ge", "Si", "Ge"], "positions_A": [[7.987, 8.0, 0.702], [2.001, 7.995, 2.111], [2.002, 1.995, 3.542], [7.993, 1.998, 4.958], [7.99, 7.99, 6.372], [2.0, 7.989, 7.782], [2.003, 1.992, 9.197], [7.99, 1.984, 10.598], [7.991, 7.991, 12.037], [1.988, 7.992, 13.472], [1.971, 2.026, 14.861], [7.981, 2.03, 16.323], [7.985, 3.99, 0.763], [2.01, 3.997, 2.137], [2.002, 6.001, 3.538], [7.989, 5.997, 4.95], [7.99, 3.999, 6.372], [1.999, 3.998, 7.79], [2.002, 6.0, 9.201], [7.991, 6.006, 10.602], [7.992, 3.994, 11.979], [1.968, 3.993, 13.414], [1.971, 5.965, 14.854], [7.989, 5.958, 16.323], [3.998, 8.002, 0.686], [5.989, 8.003, 2.119], [5.987, 1.994, 3.555], [3.991, 1.995, 4.965], [3.994, 7.99, 6.372], [5.988, 7.99, 7.781], [5.987, 1.992, 9.198], [3.994, 1.992, 10.625], [3.994, 7.991, 12.057], [6.002, 7.989, 13.467], [6.019, 2.027, 14.845], [4.004, 2.094, 16.208], [3.999, 3.991, 0.707], [5.979, 3.987, 2.147], [5.987, 6.001, 3.537], [3.995, 5.998, 4.957], [3.994, 3.998, 6.372], [5.99, 3.997, 7.79], [5.987, 6.0, 9.202], [3.993, 5.998, 10.627], [3.993, 3.994, 12.033], [6.022, 3.997, 13.406], [6.019, 5.964, 14.852], [3.995, 5.897, 16.209], [7.982, 7.99, 17.717], [1.915, 7.999, 19.186], [1.972, 2.004, 20.58], [-0.002, 1.978, 22.027], [7.981, 7.95, 23.371], [1.968, 7.944, 24.693], [1.962, 2.0, 25.954], [7.966, 2.015, 27.61], [7.986, 3.992, 17.72], [1.964, 3.985, 19.111], [1.974, 5.983, 20.538], [7.962, 6.007, 21.942], [0.019, 4.028, 23.351], [1.984, 4.032, 24.698], [1.973, 5.978, 26.132], [7.965, 5.973, 27.609], [4.004, 7.991, 17.696], [6.076, 7.968, 19.22], [6.018, 2.01, 20.58], [3.997, 1.993, 21.974], [4.009, 7.951, 23.372], [6.028, 7.943, 24.744], [6.024, 1.97, 25.979], [4.015, 2.064, 27.488], [4.0, 3.994, 17.717], [6.027, 4.015, 19.132], [6.018, 5.978, 20.541], [4.025, 5.99, 21.893], [3.983, 4.025, 23.352], [6.015, 4.028, 24.749], [6.016, 6.002, 26.16], [4.019, 5.934, 27.495], [7.982, 7.896, 29.12], [1.903, 7.957, 30.602], [1.971, 2.036, 31.902], [0.001, 2.034, 33.357], [7.978, 4.097, 29.094], [1.973, 4.045, 30.46], [1.973, 5.965, 31.986], [7.961, 5.962, 33.387], [4.0, 7.906, 29.127], [6.084, 7.934, 30.63], [6.017, 2.033, 31.914], [3.992, 2.013, 33.305], [4.01, 4.092, 29.07], [6.021, 4.07, 30.503], [6.016, 5.972, 31.987], [4.023, 5.986, 33.337]]}, "run_times": ["r²SCAN+rVV10 relaxation of a strained layer in VASP, 2 runs (4 to 32 atoms): 76 to 1,787 s each on 16 vCPUs (AMD EPYC, Intel Xeon).", "r²SCAN and HSE06 levels of a strained layer in VASP, 2 runs (4 to 32 atoms): 237 to 2,769 s each on 16 vCPUs (AMD EPYC, Intel Xeon).", "r²SCAN levels of a strained layer, without and with spin–orbit coupling, in VASP, 2 runs (4 to 32 atoms): 44 to 860 s each on 16 vCPUs (AMD EPYC).", "r²SCAN relaxation of the superlattice in VASP (96 atoms): 1,675 s on 60 vCPUs (AMD EPYC)."]}